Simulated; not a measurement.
{"material": "amorphous Al₅₃B₃₉P₈ oxide", "family": "silicate glasses and oxynitrides", "design": {"base": "Al", "second": "P", "second_percent": 8, "third": "B", "third_percent": 39, "fourth": null, "fourth_percent": 0, "nitrogen": 0}, "nominal_atomic_percent": {"Al": 20.54, "B": 15.12, "O": 61.24, "P": 3.1}, "method": "One cell of this glass, which learned potentials quenched from the melt and DFT then relaxed. One cell's values scatter about the glass's. Springs kept the hot anions from pairing. So fast a quench leaves more disorder than a real glass has, and the composition may really crystallise or unmix. VASP then calculated the cells in r²SCAN+rVV10 at one k-point, without spin. A cell counts as relaxed if no force is over 0.15 eV/Å. A learned potential proposes how the ions follow a strain or a field, and directions in which it slides are pinned. That can leave one cell's modulus a fifth too high. The moduli are Voigt's averages, an upper bound. Neighbours are counted within 1.32 times the cation's usual distance to its three nearest anions, and their means are over the cations. The mean bond length averages each kind of bond's median. The formation energy is from the elements' crystals and molecules, whose runs had their own cutoff and k-meshes, with no correction. The electrons' responses are plain r²SCAN's. The spectrum is of independent electrons on a finer mesh, with the empty bands raised by HSE06's shift. Tauc's line is fitted where α is 30,000 to 200,000 per cm, and no gap is given where it ends well below the cells' lowest transitions. The index is at 633 nm, from ε∞ in a finite field, with that spectrum's dispersion.", "check_against_measurements": {"summary": "Against measurements on dense films and bulk glasses of oxides and oxynitrides, this method's mean error, and its root-mean-square error in a change, were: density 1% low and 5% (45 cases); Young's modulus 18% low and 21% (29 cases); index 1% high and 3% (34 cases); dielectric constant κ 3% low and 37% (76 cases); Tauc gap 13% low and 23% (31 cases, and 1 with no value). Over amorphous materials of all sorts, they were 1% high and 2% for 50 bond lengths, and 1% high and 13% for 53 coordination numbers. No formation energy or thermal conductivity was compared.", "properties": {"density": {"bar": "met", "least_change_taken_as_resolved": "12%"}, "Young's modulus": {"bar": "missed, with an error in a change of 21% (23% among films), against a bar of 11% and 64% for predicting no change", "least_change_taken_as_resolved": "26%"}, "refractive index": {"bar": "missed, with an error in a change of 4.1% among films, against a bar of 3.5% and 19% for predicting no change", "least_change_taken_as_resolved": "7%"}, "dielectric constant κ": {"bar": "missed, with an error in a change of 37% (45% among films), against a bar of 15% and 90% for predicting no change", "least_change_taken_as_resolved": "57%"}, "Tauc gap": {"bar": "missed, with an error in a change of 23%, against a bar of 9% and 39% for predicting no change", "least_change_taken_as_resolved": "26%"}, "mean bond length": {"bar": "missed, with an error in a change of 2.7% among films, against a bar of 2% and 22% for predicting no change", "least_change_taken_as_resolved": "4%"}, "mean coordination number": {"bar": "missed, with an error in a change of 13% (15% among films), against a bar of 10% and 69% for predicting no change", "least_change_taken_as_resolved": "17%"}}}, "atoms_in_the_cell": {"Al": 20, "B": 15, "O": 60, "P": 3}, "density_g_per_cm3": 2.384, "youngs_modulus_gpa": 69.065, "mean_coordination": 3.842, "mean_bond_length_angstrom": 1.639, "formation_energy_ev_per_atom": -2.855, "bulk_modulus_gpa": 49.438, "shear_modulus_gpa": 27.252, "failures": [], "structure_from_the_learned_potential": {"cubic_cell_side_angstrom": 10.66, "positions_angstrom": {"Al": [[10.107, 6.899, 5.183], [0.807, 6.53, 0.366], [6.015, 0.729, 9.408], [7.642, 5.931, 7.05], [9.938, 8.023, 2.222], [3.752, 2.169, 10.488], [2.49, 5.714, 5.241], [1.545, 8.868, 6.607], [9.991, 7.539, 8.194], [1.64, 0.8, 6.019], [7.067, 3.201, 7.507], [4.568, 10.453, 1.505], [2.671, 3.99, 2.087], [3.869, 2.37, 7.526], [4.619, 7.933, 3.992], [5.793, 2.637, 2.402], [0.995, 0.525, 8.959], [1.776, 0.363, 1.252], [5.884, 10.453, 3.919], [1.32, 3.219, 10.307]], "B": [[0.039, 9.206, 10.262], [0.925, 9.733, 3.791], [3.787, 8.482, 8.246], [8.647, 3.246, 3.124], [2.912, 8.501, 0.041], [5.637, 2.007, 5.543], [10.643, 5.005, 9.406], [8.522, 4.541, 5.331], [2.021, 4.517, 7.77], [4.292, 3.679, 4.161], [1.068, 5.998, 2.993], [7.714, 10.186, 7.232], [6.593, 3.177, 10.409], [8.028, 4.621, 9.463], [0.304, 2.626, 2.158]], "O": [[0.192, 6.429, 9.275], [2.233, 5.628, 2.463], [7.08, 0.098, 8.216], [2.06, 1.791, 9.495], [6.09, 0.781, 5.354], [1.142, 10.631, 2.834], [2.93, 8.121, 7.288], [0.831, 6.05, 4.359], [3.366, 1.177, 1.239], [5.174, 8.591, 7.953], [2.332, 7.301, 0.178], [8.383, 7.116, 8.037], [5.322, 2.819, 4.481], [8.593, 7.367, 4.371], [0.117, 7.825, 6.556], [8.207, 7.967, 2.059], [9.058, 3.982, 4.239], [5.632, 0.923, 2.599], [4.297, 3.721, 2.76], [5.146, 8.88, 5.447], [3.489, 8.87, 9.497], [0.089, 6.45, 2.123], [7.415, 4.252, 10.641], [1.282, 3.228, 2.867], [2.966, 9.461, 1.028], [0.084, 8.658, 3.652], [2.901, 3.661, 0.369], [0.768, 10.346, 10.525], [9.628, 2.585, 2.426], [9.319, 4.594, 9.152], [7.352, 9.476, 3.819], [0.047, 1.573, 6.046], [10.146, 1.313, 8.502], [0.963, 4.146, 8.674], [6.19, 6.825, 6.455], [0.715, 2.005, 0.958], [7.147, 4.775, 8.374], [4.655, 9.419, 3.046], [10.345, 9.062, 8.985], [10.495, 8.281, 0.581], [8.945, 10.619, 6.718], [6.218, 7.23, 3.493], [6.845, 2.411, 9.278], [1.777, 5.423, 6.811], [7.318, 4.354, 5.969], [8.538, 2.407, 6.97], [0.432, 4.745, 0.151], [7.377, 3.208, 2.732], [3.1, 1.604, 6.193], [1.524, 9.899, 5.069], [1.506, 10.413, 7.481], [5.549, 2.797, 0.561], [5.634, 10.494, 0.132], [3.307, 7.074, 4.601], [7.277, 9.04, 6.611], [4.469, 1.532, 8.98], [9.211, 5.567, 5.996], [3.199, 3.889, 7.975], [3.429, 4.278, 4.934], [5.556, 2.56, 6.829]], "P": [[5.919, 8.304, 6.628], [9.595, 1.344, 7.079], [7.534, 8.008, 3.446]]}}, "structure_relaxed_by_dft": {"cubic_cell_side_angstrom": 10.692, "positions_angstrom": {"Al": [[10.134, 6.919, 5.205], [0.808, 6.558, 0.363], [6.022, 0.731, 9.439], [7.671, 5.944, 7.068], [9.982, 8.057, 2.219], [3.76, 2.173, 10.523], [2.496, 5.737, 5.253], [1.541, 8.907, 6.624], [10.03, 7.56, 8.212], [1.638, 0.811, 6.042], [7.083, 3.207, 7.525], [4.58, 10.488, 1.515], [2.678, 4.001, 2.087], [3.886, 2.378, 7.552], [4.641, 7.957, 4.006], [5.798, 2.64, 2.417], [1.001, 0.535, 8.987], [1.781, 0.365, 1.252], [5.902, 10.477, 3.925], [1.326, 3.228, 10.333]], "B": [[0.047, 9.232, 10.285], [0.93, 9.778, 3.796], [3.791, 8.505, 8.27], [8.662, 3.26, 3.119], [2.928, 8.525, 0.051], [5.649, 2.002, 5.558], [10.685, 5.025, 9.435], [8.543, 4.551, 5.337], [2.039, 4.531, 7.786], [4.296, 3.687, 4.18], [1.08, 6.026, 3.005], [7.725, 10.216, 7.27], [6.607, 3.184, 10.444], [8.064, 4.627, 9.494], [0.299, 2.637, 2.149]], "O": [[0.2, 6.454, 9.302], [2.242, 5.628, 2.487], [7.082, 0.101, 8.249], [2.067, 1.799, 9.521], [6.096, 0.772, 5.364], [1.165, 10.682, 2.844], [2.923, 8.164, 7.312], [0.836, 6.088, 4.375], [3.372, 1.178, 1.24], [5.182, 8.598, 7.965], [2.333, 7.331, 0.203], [8.426, 7.127, 8.05], [5.332, 2.824, 4.498], [8.623, 7.404, 4.402], [0.118, 7.853, 6.571], [8.248, 7.985, 2.083], [9.072, 3.993, 4.237], [5.633, 0.924, 2.615], [4.294, 3.705, 2.77], [5.174, 8.892, 5.465], [3.504, 8.876, 9.531], [0.108, 6.486, 2.125], [7.437, 4.256, 10.667], [1.288, 3.227, 2.86], [2.981, 9.499, 1.031], [0.091, 8.702, 3.644], [2.906, 3.662, 0.373], [0.787, 10.371, 10.548], [9.649, 2.611, 2.408], [9.361, 4.6, 9.203], [7.371, 9.501, 3.83], [0.035, 1.571, 6.082], [10.18, 1.314, 8.53], [0.982, 4.162, 8.704], [6.225, 6.845, 6.482], [0.713, 2.011, 0.946], [7.196, 4.78, 8.391], [4.677, 9.439, 3.052], [10.385, 9.081, 9.005], [10.522, 8.31, 0.576], [8.963, 10.654, 6.762], [6.25, 7.26, 3.51], [6.85, 2.419, 9.306], [1.785, 5.434, 6.823], [7.344, 4.358, 5.988], [8.557, 2.405, 7.011], [0.455, 4.767, 0.154], [7.386, 3.21, 2.734], [3.1, 1.621, 6.221], [1.513, 9.943, 5.09], [1.504, 10.454, 7.504], [5.558, 2.813, 0.57], [5.641, 10.536, 0.137], [3.325, 7.097, 4.617], [7.287, 9.069, 6.647], [4.479, 1.544, 9.01], [9.237, 5.581, 6.004], [3.22, 3.901, 7.995], [3.44, 4.305, 4.946], [5.571, 2.557, 6.85]], "P": [[5.941, 8.319, 6.65], [9.616, 1.346, 7.114], [7.568, 8.034, 3.466]]}}, "run_times": ["melt and quench on the learned potential PET-MAD-S 1.6 (with VASP's single points, to correct its pressure), 6 runs (98 atoms): 5,351 to 5,661 s each on 4 vCPUs (AMD EPYC).", "r²SCAN+rVV10 relaxation in VASP, 6 runs (98 atoms): 253 to 422 s each on 16 vCPUs (AMD EPYC).", "r²SCAN response to a field in VASP, 4 runs (98 atoms): 511 to 897 s each on 16 vCPUs (AMD EPYC, Intel Xeon).", "r²SCAN+rVV10 force constants in VASP, 4 runs (98 atoms): 330 to 657 s each on 16 vCPUs (AMD EPYC, Intel Xeon).", "r²SCAN+rVV10 elastic constants in VASP, 6 runs (98 atoms): 640 to 855 s each on 16 vCPUs (AMD EPYC).", "HSE06 levels in VASP, 4 runs (98 atoms): 86 to 117 s each on 16 vCPUs (AMD EPYC, Intel Xeon).", "r²SCAN optical spectrum in VASP, 4 runs (98 atoms): 209 to 482 s each on 16 vCPUs (AMD EPYC)."]}